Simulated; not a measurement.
{"step": "SiH4* → SiH3* + H*", "covered_by": "Si*, 16 in the cell, or 13.7 a nm²", "face": "CoSi(100)", "about": "Part of a network of reactions for the thermal atomic layer deposition of CoSi on itself. The slab was cut from the crystal at rev-vdW-DF2's lattice (a = 4.419 Å), and is 7.5 Å thick, with its lowest 50% of atoms held and Co and Si outermost. In rev-vdW-DF2 it had the lowest surface energy, by only 1 to 3%, of 29 endings of 6 low-index faces that aren't polar, each in its smallest cell, at chemical potentials midway between those of the film's equilibria with its two neighbouring solids. In rev-vdW-DF2's tests of this slab with Cl, CO and an adatom, a finer k-mesh than the energies' moved an energy of adsorption by up to 0.008 eV (0.5%), a wider cell (where the site was the same) by 0.005 eV (0.3%), and more held layers by 0.01 eV (0.7%), where the percentages are of those energies' mean size. The clean slab has no moment in rev-vdW-DF2, but r²SCAN+rVV10 has a magnetic state that is 20 meV an atom lower, which isn't used.", "method": "Plane-wave PAW DFT in our DFT code. rev-vdW-DF2 made the structures and vibrations, from starts that learned potentials proposed, and r²SCAN+rVV10, optB88-vdW and RPBE are single points on those structures. optB88-vdW is close kin to rev-vdW-DF2, so their agreement shows little. RPBE has no dispersion, so it binds large fragments too weakly, to the slab and to each other. A star marks what is adsorbed. Energies are electronic, with no zero-point energy unless they say so. PET-MAD ran with D3 dispersion. The slab is Co48Si48, with its lowest 48 atoms held, in a cell of 1.17 nm² by 27.5 Å, with a dipole correction. Its k-mesh is 2×2 shifted for structures and 3×3 for energies, which are extrapolated from a Gaussian smearing of 0.2 eV. Each energy had a search for lower electronic states. rev-vdW-DF2's also tested for a magnet, and the other methods have spin only where it found one. In a bond or a structure the slab's atoms are marked (s) and the layer's (l), and z is from the slab's highest atom under the layer alone. Atoms count as bonded within 1.22 times the sum of their covalent radii plus 0.1 Å, and hollows of different stacking aren't told apart. Wavenumbers are with the slab held still, so by the reduced mass the stretch of a bond to one of its atoms is too low, by up to about half where that atom is much the lighter. The layer is held still too, so the stretch of a heavy atom's bond to one of its light atoms can be several times too low. The layer serves as the surface. Its atoms stay near their places in the lowest arrangement found in which all touch the slab, and none of the slab's moves by over about 1.8 Å. Each energy is taken against that layer alone. Whatever the equation names is added to the whole layer. Whether such a layer would form, or last at a process's temperature, isn't tested here. Each reactant and product is at its lowest found, in a cell of its own with the whole layer. But SiH4* was sought by landing the free molecule, so a lower form may lie behind a barrier. A path may pass through such a form, and the values still count from the given one.", "the_layer_alone_in_rev-vdW-DF2": {"copies_by_their_bonds": {"Si to 1 Co and 1 Si": 6, "Si to 2 Co and 1 Si": 3, "Si to 1 Co": 2, "Si to 2 Co and 2 Si": 2, "Si to 1 Si": 2, "Si to 2 Co and 3 Si": 1}, "contacts_of_bonding_length_between_copies": {"Si–Si": 22}}, "search": "The learned potential PET-MAD began 18 scans and 40 guesses with the bonds half made, and refined the lowest. DFT tried 3 of its lowest paths, and a lower one may exist. Moves between sites are taken to be faster than the step.", "known_errors": ["Against 15 barriers of small molecules on Ru, Rh, Ir and NiAl, derived from measurements (three are those of functionals that match molecular beams, one of them RPBE), the mean absolute error was 0.41 eV (46% of the mean size) in rev-vdW-DF2, 0.50 (55%) in r²SCAN+rVV10, 0.35 (39%) in optB88-vdW and 0.16 (18%) in RPBE. On average rev-vdW-DF2 put the 7 from the gas 0.56 eV (77%) too low, the 5 splittings on the surface 0.29 eV (31%) too low and the 3 recombinations 0.28 eV (22%) too high. In rev-vdW-DF2, 29 differences between them of over 0.2 eV (0.87 on average) were 58% off, and 86% had the right sign. So rev-vdW-DF2 missed our pass mark (0.2 eV and 25%, with differences under 50% off and 85% right in sign). RPBE met it. Trends between faces are barely tested. No measured case had a halogen, a precursor or a large ligand, or was on Mo or a silicide.", "That check is of clean faces. Among spectators only two values were checked, water's binding among O on Ru and CO's barrier to burning among O on Rh (with 0.44 of a layer, against the measured 0.5), and the mean absolute error was 0.18 eV (20% of the mean size) in rev-vdW-DF2, 0.33 (37%) in r²SCAN+rVV10, 0.18 (21%) in optB88-vdW and 0.27 (30%) in RPBE. These are too few for a pass.", "A lower arrangement may exist. A fragment that is no step's reactant has seldom had such a start.", "Of 161 random states and tops on covered faces, a search twice as long from another seed found one lower by over 0.1 eV for 29 (18%), by 1.12 eV at most, and only a higher one for 25. It found one for 1 of the 2 that had none.", "In 14 random cases with no spin in the narrower cells, VASP's r²SCAN+rVV10 gave the saddles' heights over their two ends within 0.008 eV of this program's on average (1.0% of their mean size), and 0.04 eV at worst."], "outcome": "The top is a saddle that was converged on DFT's forces, with a negative curvature along its mode. DFT relaxations from its two sides gave the structures before and after it. Those could stop at 0.05 eV/Å, so either may be a shelf and no true minimum.", "top_above_the_reactants_eV": {"covered": {"rev-vdW-DF2": 0.68, "r²SCAN+rVV10": 0.64, "optB88-vdW": 0.79, "RPBE": 0.89, "range": "0.25 eV, 33% of their mean size (0.15 eV without RPBE)"}, "clean": {"rev-vdW-DF2": 0.09, "r²SCAN+rVV10": 0.17, "optB88-vdW": 0.07, "RPBE": 0.11}}, "top_above_the_free_molecule_eV": {"covered": {"rev-vdW-DF2": 0.41, "r²SCAN+rVV10": 0.38, "optB88-vdW": 0.46, "RPBE": 1.03, "range": "0.65 eV, 114% of their mean size (0.08 eV without RPBE)", "signs": "agree"}, "clean": {"rev-vdW-DF2": -0.98, "r²SCAN+rVV10": -1.15, "optB88-vdW": -0.89, "RPBE": -0.4}}, "top_above_the_products_eV": {"covered": {"rev-vdW-DF2": 1.68, "r²SCAN+rVV10": 1.72, "optB88-vdW": 1.8, "RPBE": 2.1, "range": "0.42 eV, 23% of their mean size (0.12 eV without RPBE)"}, "clean": {"rev-vdW-DF2": 0.45, "r²SCAN+rVV10": 0.59, "optB88-vdW": 0.33, "RPBE": 0.37}}, "reaction_energy_eV": {"covered": {"rev-vdW-DF2": -1.0, "r²SCAN+rVV10": -1.07, "optB88-vdW": -1.02, "RPBE": -1.21, "range": "0.21 eV, 20% of their mean size (0.07 eV without RPBE)", "signs": "agree"}, "clean": {"rev-vdW-DF2": -0.36, "r²SCAN+rVV10": -0.41, "optB88-vdW": -0.27, "RPBE": -0.25}}, "rise_of_the_top_from_the_clean_face_eV": {"rev-vdW-DF2": 1.39, "r²SCAN+rVV10": 1.53, "optB88-vdW": 1.34, "RPBE": 1.43, "range": "0.19 eV, 13% of their mean size (0.19 eV without RPBE)", "signs": "agree"}, "rates": {"about": "By transition-state theory, at kT/h over the highest in free energy of the top and the two sides, with no tunnelling, diffusion or count of equivalent paths. Where two fragments meet, a constant is per site, and is to be multiplied by both coverages. The adsorbate's atoms vibrate harmonically on a rigid slab, with imaginary modes and those under 50 cm⁻¹ raised to that, which understates the entropy of what is loosely bound. They leave out the layer's own vibrations and the entropy of its arrangements.", "°C": [200, 300, 400], "forward": {"rev-vdW-DF2_zero_point_change_to_the_top_eV": -0.07, "rev-vdW-DF2_prefactor_over_the_top_at_300_°C_per_s": "1.3e+11", "log10_rate_constant_per_s": {"rev-vdW-DF2": [4.7, 5.8, 6.6], "r²SCAN+rVV10": [5.0, 6.1, 6.8], "optB88-vdW": [3.5, 4.8, 5.8], "RPBE": [2.4, 3.9, 5.0], "range": [2.6, 2.2, 1.8], "range_without_RPBE": [1.5, 1.3, 1.0]}}, "backward": {"rev-vdW-DF2_zero_point_change_to_the_top_eV": -0.07, "rev-vdW-DF2_prefactor_over_the_top_at_300_°C_per_s": "2.0e+12", "log10_rate_constant_per_s": {"rev-vdW-DF2": [-4.8, -1.8, 0.3], "r²SCAN+rVV10": [-5.2, -2.2, 0.0], "optB88-vdW": [-6.2, -2.9, -0.6], "RPBE": [-9.3, -5.5, -2.9], "range": [4.5, 3.7, 3.2], "range_without_RPBE": [1.4, 1.1, 0.9]}}, "from_the_gas": {"about": "Of an ideal gas that is trapped at every collision, and then either leaves or takes this step, on 15 sites a nm².", "collisions_per_site_and_s_at_10_Pa": [14000.0, 13000.0, 12000.0], "log10_chance_per_collision": {"rev-vdW-DF2": [-6.7, -5.9, -5.3], "r²SCAN+rVV10": [-6.4, -5.7, -5.1], "optB88-vdW": [-7.2, -6.3, -5.6], "RPBE": [-13.3, -11.3, -9.9], "range": [6.9, 5.6, 4.8], "range_without_RPBE": [0.8, 0.6, 0.5]}}}, "in_rev-vdW-DF2": {"apart": {"SiH4*": "no bond to the slab", "H*": "H to 1 Si", "SiH3*": "Si to 1 Si"}, "along_the_path": {"before": {"eV_against_the_top_on_the_structures_mesh": -0.68, "parting_Si1–H3_Å": 1.49, "bonded": "no bond to the slab"}, "top": {"eV_against_the_top_on_the_structures_mesh": 0.0, "parting_Si1–H3_Å": 1.69, "bonded": "Si to 1 Si; H to 1 Si"}, "after": {"eV_against_the_top_on_the_structures_mesh": -1.31, "parting_Si1–H3_Å": 4.19, "bonded": "Si to 1 Si; H to 1 Si"}}, "at_the_top": {"bonds_to_the_slab_Å": {"Si1–Si(l)": [2.62], "H3–Si(l)": [1.85]}, "own_bonds_Å": {"Si1–H2": 1.5, "Si1–H3": 1.69, "Si1–H4": 1.51, "Si1–H5": 1.51}, "bader_charge_e": -0.2, "bader_charges_e": {"Si1": 2.27, "H2": -0.64, "H3": -0.53, "H4": -0.65, "H5": -0.64}, "work_function_eV": {"the_layer_alone": 4.54, "with_it": 4.59}, "wavenumbers_cm-1": "344i 85 129 176 292 456 474 770 839 883 975 1246 2035 2058 2137", "structure_Å": "Si1 0.00 0.00 3.46; H2 0.43 -1.20 4.25; H3 -1.18 -0.78 2.54; H4 1.11 1.02 3.52; H5 -1.13 0.71 4.16; Si(l) 0.82 -0.57 1.05; Si(l) -2.53 -1.99 2.17"}}, "notes": ["SiH4* is bound differently on the clean face (Si to 1 Co and 1 Si; H to 1 Co; H to 1 Si), so the two faces' values are of unlike states.", "SiH4* is taken as it lands from the gas, with no full bond from its Si to the slab. A form with one may be much lower, and may be the one in which it lands on another face.", "On the clean face, the saddle's mode hardly changes the reacting Si–H distance, so it's mainly another motion, such as a turn, a slide or an approach to the slab.", "In RPBE the reactant lies above the free molecule at this structure, so barriers and rates from that state mean little there."], "doubts": ["Some of these results are doubtful; see the notes after them."], "notes_on_the_results": {"doubts": ["On PET-MAD 7 of 32 starts of SiH4* on the clean face broke up, so it may split as it lands. Its state is only the lowest that stayed whole."]}, "run_times": ["a search for a fragment's layers with the learned potential PET-MAD (120 atoms): 4,148 s on 16 vCPUs (AMD EPYC).", "anneals by molecular dynamics, and relaxations with a learned potential, and not DFT (112 atoms): 157 s on one shared H100.", "relaxations with a learned potential, and not DFT (112 atoms): 2 s on one shared H100.", "rev-vdW-DF2 relaxation of a slab in our DFT code, 5 runs (112 atoms): 84 to 104 s each on 16 vCPUs (AMD EPYC, Intel Xeon).", "rev-vdW-DF2 single point on a slab in our DFT code, with a search for lower electronic states, 4 runs (112 to 117 atoms): 28 to 774 s each on 16 vCPUs (AMD EPYC, Intel Xeon).", "a search for a fragment's poses with the learned potential PET-MAD (117 atoms): 273 s on 16 vCPUs (AMD EPYC).", "a search for a step's saddles with the learned potential PET-MAD (117 atoms): 2,268 s on 16 vCPUs (AMD EPYC).", "rev-vdW-DF2 search for a saddle and its ends in our DFT code, with the learned potential PET-MAD choosing the steps (117 atoms): 3,419 s on 16 vCPUs (Intel Xeon).", "r²SCAN+rVV10 single point on a slab in our DFT code, with a search for lower electronic states, 2 runs (112 to 117 atoms): 271 to 389 s each on 16 vCPUs (Intel Xeon).", "optB88-vdW single point on a slab in our DFT code, with a search for lower electronic states, 2 runs (112 to 117 atoms): 52 to 57 s each on 16 vCPUs (AMD EPYC).", "RPBE single point on a slab in our DFT code, with a search for lower electronic states, 2 runs (112 to 117 atoms): 48 to 97 s each on 16 vCPUs (AMD EPYC, Intel Xeon).", "rev-vdW-DF2 force constants of an adsorbate by finite differences in our DFT code (117 atoms): 457 s on 16 vCPUs (AMD EPYC)."]}